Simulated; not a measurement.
{"formula": "La3Rh2Ga9", "space_group": "Immm", "property": "electric field gradients and quadrupole couplings", "method": {"name": "r²SCAN", "program": "dft", "known_error": "In our tests on 74 crystals, 83 quadrupole couplings of various elements lay typically 10% from the measured ones, and within 25% four times in five, though small ones can be far off."}, "notes": ["The gradients are for atoms at rest. Vzz is the tensor's principal value of largest size. A coupling is the size of eQVzz/h, for the isotope's tabulated quadrupole moment Q (Stone, IAEA, INDC(NDS)-0833, 2021). A site's number counts its element's sites in the structure's order."], "caution": "Some of these results are doubtful; see the notes after them.", "structure": {"cell": {"a": 4.358, "b": 9.598, "c": 12.875}, "sites": [["La", "2a", 0, 0, 0], ["La", "4i", 0, 0, 0.3013], ["Rh", "4h", 0, 0.1835, 0.5], ["Ga", "2d", 0.5, 0, 0.5], ["Ga", "8l", 0, 0.2802, 0.1309], ["Ga", "8l", 0, 0.3594, 0.3452]], "relaxed_in": "r²SCAN", "starting_structure": "a calculated one from the Alexandria database"}, "values": {"sites": {"La1": {"Vzz_1e21_V_per_m2": 4.28, "asymmetry": 0.8, "isotope": "139La", "quadrupole_coupling_size_MHz": 21.3, "highest_NQR_line_MHz": 4.26}, "La2": {"Vzz_1e21_V_per_m2": 6.04, "asymmetry": 0.86, "isotope": "139La", "quadrupole_coupling_size_MHz": 30.1, "highest_NQR_line_MHz": 5.93}, "Rh": {"Vzz_1e21_V_per_m2": -1.19, "asymmetry": 0.77}, "Ga1": {"Vzz_1e21_V_per_m2": -5.92, "asymmetry": 0.04, "Vzz_axis": "along a", "isotope": "69Ga", "quadrupole_coupling_size_MHz": 24.5, "highest_NQR_line_MHz": 12.3}, "Ga2": {"Vzz_1e21_V_per_m2": 5.37, "asymmetry": 0.24, "Vzz_axis": "at 79° to its shortest bond (to Ga)", "isotope": "69Ga", "quadrupole_coupling_size_MHz": 22.2, "highest_NQR_line_MHz": 11.2}, "Ga3": {"Vzz_1e21_V_per_m2": 4.78, "asymmetry": 0.05, "Vzz_axis": "at 71° to its shortest bond (to Ga)", "isotope": "69Ga", "quadrupole_coupling_size_MHz": 19.8, "highest_NQR_line_MHz": 9.88}}}, "ground_state": {"method": "r²SCAN", "program": "dft", "energy_above_hull_meV_per_atom": 63, "magnetic_order": "none"}, "notes_on_the_results": {"notes": ["By Löwdin's projections, Ga1's p orbital along the axis of Vzz holds 0.84 electrons, and the two across it 0.67 each on average; Ga2's p orbital along the axis of Vzz holds 0.66 electrons, and the two across it 0.76 each on average; Ga3's p orbital along the axis of Vzz holds 0.67 electrons, and the two across it 0.75 each on average. These counts move charge from anions to cations, so they compare only between sites with like neighbours, and to about 0.03 electron. In our tests an imbalance of under 0.2 electron followed the gradient poorly.", "At La1, La2 and Rh, a coarser mesh of k-points may change the gradient by up to a quarter, or by 0.04 × 10²¹ V/m² where it is small.", "Where the asymmetry is near 1, Vzz's sign and axis say little."]}, "run_times": {"this_property": ["r²SCAN single point with electric field gradients, 2 runs (14 atoms): 16 s (324 k-points) and 18 s (675 k-points) on 16 vCPUs.", "r²SCAN single point (14 atoms, 324 k-points): 17 s on 16 vCPUs (AMD EPYC).", "Together these used 14 vCPU-minutes."]}}